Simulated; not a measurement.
{"formula": "Sr2Cu3GaAl4", "space_group": "P-4m2", "property": "relaxed structure and formation energy", "method": {"name": "r²SCAN", "program": "dft", "known_error": "On alloys and other crystals with few anions or none in our tests, it missed measured formation enthalpies by 0.05 eV per atom and volumes by 1.5% on average. Its competing phases and elements may have used any of our builds. Put on one zero, their energies agreed within 0.13 meV per atom in nine of ten, but about one magnetic run in fifty ended in another state."}, "notes": ["A learned potential took the relaxation's first steps, and DFT finished it. No distortion of lower symmetry was looked for, except any that an order of spins or orbitals brings, so the crystal may be unstable against one.", "The hull is built from a list of measured and predicted phases of these elements, in the same method. Most of those were relaxed by a learned potential and then loosely by DFT, which in a few left the potential's cell as it was.", "In our tests the cohesive energies of 22 transition metals missed by 0.4 eV per atom on average, and a compound carries its elements' errors in proportion.", "The states at the Fermi level are averaged over about 0.1 eV.", "A label such as Cu1 counts that element's sites, in the structure's order.", "The formation energy is relative to fcc Sr (ferromagnetic in r²SCAN, unlike the real metal; the moments lower that metal by about 8 meV per Sr atom), fcc Cu, α-Ga and fcc Al.", "Our list of phases has no other structure of this formula, so none was compared."], "structure": {"cell": {"a": 4.291, "c": 10.601}, "sites": [["Sr", "2g", 0, 0.5, 0.2509], ["Cu", "1a", 0, 0, 0], ["Cu", "2g", 0, 0.5, 0.6256], ["Ga", "1b", 0.5, 0.5, 0], ["Al", "1c", 0.5, 0.5, 0.5], ["Al", "1d", 0, 0, 0.5], ["Al", "2g", 0, 0.5, 0.8651]], "relaxed_in": "r²SCAN", "before_relaxation": {"source": "a calculated one from the Alexandria database", "space_group": "P-4m2", "cell": {"a": 4.321, "c": 10.644}, "sites": [["Sr", "2g", 0, 0.5, 0.251], ["Cu", "1a", 0, 0, 0], ["Cu", "2g", 0, 0.5, 0.626], ["Ga", "1b", 0.5, 0.5, 0], ["Al", "1c", 0.5, 0.5, 0.5], ["Al", "1d", 0, 0, 0.5], ["Al", "2g", 0, 0.5, 0.864]]}}, "values": {"formation_energy_eV_per_atom": -0.281, "energy_above_hull_meV_per_atom": 98, "cohesive_energy_eV_per_atom": 3.53, "band_gap_eV": 0.0, "states_at_fermi_level_per_eV_per_atom": 0.42, "unenhanced_sommerfeld_coefficient_mJ_per_K2_per_mol_of_atoms": 0.99, "density_g_per_cm3": 4.62, "volume_Å3_per_atom": 19.52, "magnetic_order": "none", "dimensions_of_bonding": 3, "is_polar": false, "nearest_neighbours_Å": {"Cu–Al": 2.53, "Ga–Al": 2.58, "Sr–Al": 3.27}, "neighbours": {"Sr": "8 Al (4 at 3.27 and 4 at 3.40 Å), 6 Cu (4 at 3.30 and 2 at 3.42 Å) and 2 Ga at 3.42 Å", "Cu1": "4 Al at 2.58 Å, 4 Ga at 3.03 Å and 4 Sr at 3.42 Å [distorted cuboctahedron]", "Cu2": "5 Al (4 at 2.53 and 1 at 2.54 Å) and 4 Sr at 3.30 Å", "Ga": "4 Al at 2.58 Å, 4 Cu at 3.03 Å and 4 Sr at 3.42 Å [distorted cuboctahedron]", "Al1 and Al2": "4 Cu at 2.53 Å, 4 Al at 3.03 Å and 4 Sr at 3.40 Å [distorted cuboctahedron]", "Al3": "3 Cu (1 at 2.54 and 2 at 2.58 Å), 2 Ga at 2.58 Å and 4 Sr at 3.27 Å"}, "lowest_mixture_of_other_formulas": [{"formula": "SrCu7Al6", "space_group": "Cmcm", "share_of_atoms": 0.513, "formation_energy_eV_per_atom": -0.351, "structure_is_by_analogy": true}, {"formula": "Sr3Ga2Al3", "space_group": "P6_3/mmc", "share_of_atoms": 0.307, "formation_energy_eV_per_atom": -0.426, "structure_is_by_analogy": true}, {"formula": "SrCu2Al3", "space_group": "Cmcm", "share_of_atoms": 0.13, "formation_energy_eV_per_atom": -0.341, "structure_is_from": "OQMD"}, {"formula": "Sr8Ga7", "space_group": "P2_13", "share_of_atoms": 0.05, "formation_energy_eV_per_atom": -0.481, "structure_is_from": "the Materials Project"}], "energy_above_that_mixture_meV_per_atom": 98}, "notes_on_the_results": {"notes": ["No lower state came from starting with parallel spins."]}, "run_times": {"relaxation_and_ground_state": ["The learned potential PET-MAD, first guess at the structure, which DFT may not use (10 atoms): 12 s on 4 vCPUs (AMD EPYC).", "r²SCAN single point, 5 runs (10 atoms): from 11 s (192 k-points, light settings) to 25 s (432 k-points) on 4 vCPUs (AMD EPYC), summing to 84 s.", "r²SCAN relaxation (10 atoms, 196 k-points, 5 steps): 24 s on 4 vCPUs (AMD EPYC).", "r²SCAN single point with band energies (10 atoms, 256 k-points, bands at 115 k-points): 14 s on 16 vCPUs (AMD EPYC).", "Together these used 12 vCPU-minutes."]}}